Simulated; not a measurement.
{"formula": "Cs2Mg3S4", "space_group": "Ibam", "property": "orbital make-up of the electronic states", "method": {"name": "r²SCAN+rVV10, with Löwdin's projections of the states", "program": "our DFT code", "known_error": "In our tests on 61 crystals, our DFT code and VASP agreed within 0.05 eV on a centre and 1 point on a share nine times in ten, but another choice of orbitals often changes a share by 10 to 60% of itself, and typically moves a centre by 0.1 eV, or by 0.3 for an early metal's d and 0.7 for a metal's p."}, "notes": ["Our DFT code projects the states on free atoms' orbitals, made orthogonal by Löwdin's method, and our own script averages over energy, so counts and shares are approximate.", "A shell's centre is the mean energy of the middle 80% of its filled states, over all its element's atoms, and its marks are the means around their 10% and 90% points. Its count includes its share of the bonds, so a formally empty shell has one too.", "Energies are from the valence-band top, and states are counted down to −17 eV. A shell may have gaps between its marks, so its centre is a mean and needn't be a level. Weight in a distant band can pull a mark far out, and the centre too.", "The shares of the highest filled and the lowest empty state are means over any states that are degenerate with them. Those within 0.3 eV can differ, since a flatter band nearby can outweigh that state.", "The empty d shell of Cs isn't projected on, so the other atoms' shares take in part of that weight.", "These states are calculated without spin–orbit coupling, which would split Cs 5p.", "The remaining notes are on the crystal's structure and ground state.", "The gap in r²SCAN+rVV10 is typically 20 to 30% too narrow, by our tests."], "caution": "Some of these results are doubtful; see the notes after them.", "structure": {"cell": {"a": 6.059, "b": 11.521, "c": 14.206}, "sites": [["Cs", "8j", 0.2331, 0.3816, 0], ["Mg", "4a", 0, 0, 0.25], ["Mg", "8g", 0, 0.2748, 0.25], ["S", "16k", 0.2172, 0.1349, 0.1537]], "relaxed_in": "r²SCAN+rVV10", "starting_structure": "a calculated one from the Open Quantum Materials Database"}, "values": {"filled_shells": {"Cs 5p": {"electrons_per_atom": 6.0, "centre_eV": -7.36, "lower_mark_eV": -7.7, "upper_mark_eV": -7.0}, "S 3p": {"electrons_per_atom": 5.4, "centre_eV": -1.06, "lower_mark_eV": -2.5, "upper_mark_eV": -0.2}}, "shares_within_0.3_eV_of_the_valence_band_top_percent": {"S 3p": 97, "the rest": 3}, "shares_within_0.3_eV_of_the_conduction_band_bottom_percent": {"S 3p": 2, "the rest": 98}, "shares_of_the_highest_filled_state_percent": {"S 3p": 98, "the rest": 2}, "shares_of_the_lowest_empty_state_percent": {"S 3p": 2, "the rest": 98}}, "ground_state": {"method": "r²SCAN+rVV10", "program": "our DFT code", "energy_above_hull_meV_per_atom": 0, "magnetic_order": "none"}, "notes_on_the_results": {"notes": ["The highest energy at which Cs 5p holds most of the states is −6.94 eV, and the next band begins 4.15 eV above that.", "The rest of the states lies in shells that aren't named, such as most elements' outer s, or in no orbital, as between the atoms. At the conduction-band bottom it is so large that the named shells are a poor description. Most metals' empty p shells aren't projected on, so their neighbours' counts and shares take in part of that weight."]}, "run_times": {"this_property": ["Our DFT code, r²SCAN+rVV10 single point with density of states (18 atoms, 5×5×5 k-mesh, 11×11×11 k-mesh for the density of states): 56 s on 16 vCPUs (AMD EPYC)."]}}